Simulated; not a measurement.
{"formula": "Sc5Te3", "space_group": "P6_3/mcm", "property": "Bader charges", "method": {"name": "r²SCAN, with Bader's analysis of the density", "program": "our DFT code", "known_error": "In our tests on over 100 crystals, our DFT code's and VASP's mean charges of an element differed by 0.01 e in the median, and by about 0.3 e at most, in perchlorates, where our DFT code's match a calculation with all the electrons."}, "notes": ["Sites are numbered by element in the order of the structure's list, and are given only where an element's atoms differ by 0.05 e or more.", "A Bader charge is not an oxidation state: in a salt it's usually smaller, and in an alloy it also counts how the atoms share the space.", "Our own script averages the atoms' charges, and gives any maximum of the density on a bond between two like atoms of a non-metal or metalloid to those atoms.", "Electrons between the atoms, as in an electride, count as an atom's unless the density has a maximum there.", "The values leave out spin–orbit coupling."], "caution": "The crystal's structure or ground state is in some doubt; see the notes after the results.", "values": {"mean_charges_e": {"Sc": 1.17, "Te": -1.94}, "charges_of_unlike_sites_e": {"Sc1": 1.09, "Sc2": 1.22}, "mean_basin_volumes_Å3": {"Sc": 14.6, "Te": 36.3}}, "structure": {"cell": {"a": 8.519, "c": 5.79}, "sites": [["Sc", "4d", "1/3", "2/3", 0], ["Sc", "6g", 0.2578, 0, 0.25], ["Te", "6g", 0.6191, 0, 0.25]], "relaxed_in": "r²SCAN", "starting_structure": "a calculated one from the Alexandria database"}, "ground_state": {"method": "r²SCAN", "program": "our DFT code", "energy_above_hull_meV_per_atom": 110, "magnetic_order": "antiferromagnetic"}, "notes_on_the_results": {"notes": ["The remaining notes are on the crystal's structure and ground state.", "Only some starts reach its moments, and DFT often gives such a metal moments that the real one lacks, so this one's may not be real."]}, "run_times": {"this_property": ["Our DFT code, r²SCAN single point with Bader charges (32 atoms, 180 k-points, spin-polarised): 2.0 min on 16 vCPUs (AMD EPYC)."]}}